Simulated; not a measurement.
{"formula": "Cs3Rb2NaAs2", "space_group": "P3m1", "property": "electric field gradients and quadrupole couplings", "method": {"name": "r²SCAN+rVV10", "program": "dft", "known_error": "In our tests on 74 crystals, 83 quadrupole couplings of various elements lay typically 10% from the measured ones, and within 25% four times in five, though small ones can be far off."}, "notes": ["The gradients are for atoms at rest. Vzz is the tensor's principal value of largest size. A coupling is the size of eQVzz/h, for the isotope's tabulated quadrupole moment Q (Stone, IAEA, INDC(NDS)-0833, 2021). A site's number counts its element's sites in the structure's order."], "caution": "The crystal's structure or ground state is in some doubt; see the notes after the results.", "structure": {"cell": {"a": 6.05, "c": 10.755}, "sites": [["Cs", "1a", 0, 0, 0], ["Cs", "1a", 0, 0, 0.3381], ["Cs", "1b", "1/3", "2/3", 0.5187], ["Rb", "1c", "2/3", "1/3", 0.1492], ["Rb", "1c", "2/3", "1/3", 0.7028], ["Na", "1b", "1/3", "2/3", 0.8734], ["As", "1a", 0, 0, 0.6762], ["As", "1b", "1/3", "2/3", 0.1512]], "relaxed_in": "r²SCAN+rVV10", "starting_structure": "a calculated one from the Open Quantum Materials Database"}, "values": {"sites": {"Cs1": {"Vzz_1e21_V_per_m2": -5.64, "asymmetry": 0.0, "isotope": "133Cs", "quadrupole_coupling_size_MHz": 0.467, "highest_NQR_line_MHz": 0.1}, "Cs2": {"Vzz_1e21_V_per_m2": -8.67, "asymmetry": 0.0, "isotope": "133Cs", "quadrupole_coupling_size_MHz": 0.719, "highest_NQR_line_MHz": 0.154}, "Cs3": {"Vzz_1e21_V_per_m2": -3.44, "asymmetry": 0.0, "isotope": "133Cs", "quadrupole_coupling_size_MHz": 0.285, "highest_NQR_line_MHz": 0.061}, "Rb1": {"Vzz_1e21_V_per_m2": 9.75, "asymmetry": 0.0, "isotope": "87Rb", "quadrupole_coupling_size_MHz": 31.5, "highest_NQR_line_MHz": 15.7}, "Rb2": {"Vzz_1e21_V_per_m2": 10.0, "asymmetry": 0.0, "isotope": "87Rb", "quadrupole_coupling_size_MHz": 32.3, "highest_NQR_line_MHz": 16.2}, "Na": {"Vzz_1e21_V_per_m2": -1.35, "asymmetry": 0.0, "isotope": "23Na", "quadrupole_coupling_size_MHz": 3.39, "highest_NQR_line_MHz": 1.69}, "As1": {"Vzz_1e21_V_per_m2": -4.0, "asymmetry": 0.0, "Vzz_axis": "along c (towards a neighbouring Cs)", "isotope": "75As", "quadrupole_coupling_size_MHz": 30.1, "highest_NQR_line_MHz": 15.0}, "As2": {"Vzz_1e21_V_per_m2": 7.99, "asymmetry": 0.0, "Vzz_axis": "along c (towards a neighbouring Na)", "isotope": "75As", "quadrupole_coupling_size_MHz": 60.1, "highest_NQR_line_MHz": 30.0}}}, "ground_state": {"method": "r²SCAN+rVV10", "program": "dft", "energy_above_hull_meV_per_atom": 63, "magnetic_order": "none"}, "notes_on_the_results": {"notes": ["By Löwdin's projections, As1's p orbital along the axis of Vzz holds 1.39 electrons, and the two across it 1.40 each on average; As2's p orbital along the axis of Vzz holds 1.35 electrons, and the two across it 1.45 each on average. These counts move charge from anions to cations, so they compare only between sites with like neighbours, and to about 0.03 electron. In our tests an imbalance of under 0.2 electron followed the gradient poorly.", "The remaining notes are on the crystal's structure and ground state.", "In r²SCAN+rVV10, a gap as narrow as this crystal's is often half the real one, or less."]}, "run_times": {"this_property": ["r²SCAN+rVV10 single point with electric field gradients (8 atoms, 144 k-points): 42 s on 4 vCPUs (Intel Xeon).", "r²SCAN+rVV10 single point (8 atoms, 144 k-points): 50 s on 4 vCPUs (Intel Xeon).", "Together these used 6.1 vCPU-minutes."]}}